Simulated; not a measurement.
{"formula": "Cu2AlBS4", "space_group": "I-4", "property": "core-level shift in X-ray photoemission", "of": {"line": "S 2p", "reference": "2H-TaS₂, in space group 194"}, "method": {"name": "r²SCAN without spin–orbit coupling, with a core electron taken out of one atom in a supercell of 64 atoms, and the valence electrons relaxed (ΔSCF). Our own script subtracts the reference crystal's result", "program": "VASP 6.6.1, with our DFT code and pydefect 0.10.1 for a charged supercell's images", "known_error": "In our tests on 31 lines of mostly covalent crystals with a gap and no oxygen or halogen, it missed the measured shifts by 0.3 eV on average, usually too high, and by about 0.9 in diamond, AlN and ZnS, while in ionic oxides most shifts were about 1 eV too high."}, "notes": ["The hole leaves the supercell charged. The screening part includes a correction of +0.30 eV for its periodic images, with the electrons' permittivity of 6.7 to 6.9 that our DFT code gives in r²SCAN.", "Counted from the valence band's top, as the known error's measurements of such crystals are too, a shift tells as much of that top as of the atom's charge. Counted from the Fermi level, as most spectra are, the line would lie higher by up to that top's real distance from the conduction band. The top is r²SCAN's, whose error differs between kinds of state, so a small shift between two crystals with unlike tops may be the functional's.", "A positive shift is a higher binding energy than the reference's. The initial-state part is from the level's depth in the ground state, and the screening part is positive where the hole is screened less well than in the reference. Satellites, vibrations and surfaces are left out.", "The level's depth is from the crystal's own cell, and the screening part from two runs of the supercell with the same settings, with the hole and without. There the hole's atom is a species of its own, and the others may have softer PAW files.", "The reference was calculated at its measured structure.", "The remaining notes are on the crystal's structure and ground state.", "r²SCAN puts Cu's and Ag's filled d levels too high, so such a compound's gap is typically 0.6 to 1.1 eV too narrow, and can close."], "values": {"binding_energy_from_the_valence_band_top_eV": 162.48, "binding_energy_shift_eV": 1.67, "initial_state_part_eV": 0.85, "screening_part_eV": 0.81, "counted_from": "the valence band's top", "reference_counted_from": "the Fermi level"}, "structure": {"cell": {"a": 5.122, "c": 9.85}, "sites": [["Cu", "2a", 0, 0, 0], ["Cu", "2c", 0, 0.5, 0.25], ["Al", "2b", 0, 0, 0.5], ["B", "2d", 0, 0.5, 0.75], ["S", "8g", 0.2192, 0.2794, 0.6362]], "relaxed_in": "r²SCAN", "starting_structure": "a calculated one, made by putting other elements into a structure from the Materials Project or the Crystallography Open Database and relaxing it with the learned potential PET-OMat"}, "ground_state": {"method": "r²SCAN", "program": "our DFT code", "energy_above_hull_meV_per_atom": 12, "magnetic_order": "none"}, "run_times": {"this_property": ["Our DFT code, r²SCAN DFPT permittivity and Born charges with their ground state (8 atoms, 128 k-points, further k-points of its own for the field's response): 15 s on 16 vCPUs (AMD EPYC).", "pydefect, image-charge correction: 2 s on 4 vCPUs (AMD EPYC).", "Its runs, timed or not, include those on its reference."]}}